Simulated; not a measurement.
{"formula": "BaCu4S3", "space_group": "Cmcm", "property": "electric field gradients and quadrupole couplings", "method": {"name": "r²SCAN", "program": "dft", "known_error": "In our tests on 74 crystals, 83 quadrupole couplings of various elements lay typically 10% from the measured ones, and within 25% four times in five, though small ones can be far off."}, "notes": ["The gradients are for atoms at rest. Vzz is the tensor's principal value of largest size. A coupling is the size of eQVzz/h, for the isotope's tabulated quadrupole moment Q (Stone, IAEA, INDC(NDS)-0833, 2021). A site's number counts its element's sites in the structure's order.", "The remaining notes are on the crystal's structure and ground state.", "r²SCAN puts Cu's and Ag's filled d levels too high, so such a compound's gap is typically 0.6 to 1.1 eV too narrow, and can close."], "values": {"sites": {"Ba": {"Vzz_1e21_V_per_m2": -6.24, "asymmetry": 0.56, "isotope": "137Ba", "quadrupole_coupling_size_MHz": 35.6, "highest_NQR_line_MHz": 18.7}, "Cu1": {"Vzz_1e21_V_per_m2": 5.98, "asymmetry": 0.73, "Vzz_axis": "at 77° to its shortest bond (to S)", "isotope": "63Cu", "quadrupole_coupling_size_MHz": 31.8, "highest_NQR_line_MHz": 17.2}, "Cu2": {"Vzz_1e21_V_per_m2": -3.21, "asymmetry": 0.76, "Vzz_axis": "towards a neighbouring S", "isotope": "63Cu", "quadrupole_coupling_size_MHz": 17.1, "highest_NQR_line_MHz": 9.33}, "S1": {"Vzz_1e21_V_per_m2": -7.18, "asymmetry": 0.36, "isotope": "33S", "quadrupole_coupling_size_MHz": 12.1, "highest_NQR_line_MHz": 6.15}, "S2": {"Vzz_1e21_V_per_m2": -5.43, "asymmetry": 0.79, "isotope": "33S", "quadrupole_coupling_size_MHz": 9.1, "highest_NQR_line_MHz": 5.01}}}, "structure": {"cell": {"a": 3.93, "b": 14.476, "c": 10.099}, "sites": [["Ba", "4c", 0, 0.2544, 0.25], ["Cu", "8f", 0, 0.092, 0.5218], ["Cu", "8f", 0, 0.5026, 0.1267], ["S", "4c", 0, 0.9422, 0.25], ["S", "8f", 0, 0.3504, 0.5513]], "relaxed_in": "r²SCAN", "starting_structure": "a measured one from the Crystallography Open Database"}, "ground_state": {"method": "r²SCAN", "program": "dft", "energy_above_hull_meV_per_atom": 9, "magnetic_order": "none"}, "notes_on_the_results": {"notes": ["By Löwdin's projections, Cu1's d orbitals hold 9.79 electrons, and dxy + dx²−y² − (dxz + dyz)/2 − dz² is −0.03, with z along the axis of Vzz; Cu2's d orbitals hold 9.81 electrons, and dxy + dx²−y² − (dxz + dyz)/2 − dz² is +0.02, with z along the axis of Vzz. These counts move charge from anions to cations, so they compare only between sites with like neighbours, and to about 0.03 electron. A positive imbalance makes Vzz more positive, but uneven p orbitals, which aren't counted, often outweigh it."]}, "run_times": {"this_property": ["r²SCAN single point with electric field gradients (16 atoms, 144 k-points): 13 s on 4 vCPUs (AMD EPYC).", "r²SCAN single point (16 atoms, 144 k-points): 18 s on 4 vCPUs (AMD EPYC).", "Together these used 2.1 vCPU-minutes."]}}